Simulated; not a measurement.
{"film": "amorphous SiO₂ of ordinary density, built by bond switching", "guest": "Rh", "charge": "0", "method": "Plane-wave PAW DFT in our DFT code, at Γ, in fixed periodic cells with one added atom of the guest. Many starts were proposed by a learned potential, and r²SCAN found every structure here, with a cutoff of 330 eV, coarse grids and a held total spin. Energies are single points at those structures, with a free spin and the program's search for lower electronic states, in r²SCAN, r²SCAN+rVV10 and PBEsol at 570 eV, and in HSE06 and DD-PBE0 at 510 eV. (The cutoffs are smooth, and the program's warnings quote their upper ends, 10% higher.) Another method may prefer another site, spin or path than r²SCAN's. DD-PBE0 is PBE0 with 1/ε∞ of exact exchange, here 0.47. A full shell with a wide gap was tested for a magnetic state only in r²SCAN. There is no spin–orbit coupling, and no thermal or zero-point term. A cell's highest filled and lowest empty Kohn–Sham levels are given where they lie at the guest, shifted for its images, which can put them outside the gap.", "cells": "The film is modelled by 5 periodic cells, with no surface, which were chosen from 12 for a low energy and a wide gap. Each was built from chosen groups, with no dangling bond, by Wooten, Winer and Weaire's bond switching on our own rough springs, at a chosen 2.2 g/cm³, so its chemistry is assumed, and a deposited film has more defects. The learned potential PET-MAD-S 1.6 then relaxed each, with or without a brief anneal, and kept whichever of 50 or more local disturbances lowered it, and r²SCAN+rVV10 relaxed it to zero stress. This record uses 2 of them.", "check_against_measurements": "This film and charge haven't been checked. In the method's main check, which it missed, singly charged ions' barriers in SiO₂ and As₂Se₃ were about a quarter too low. Six looser comparisons were from 56% too low to 31% too high, and four disputed or doubtful measurements were missed by factors of 2 to 9.", "known_errors": "Cells' barriers scatter by a median 21% of their mean. A missed chain leaves a barrier too high, and a missed site too low. Searched twice as hard from another seed, 11 barriers under 2.8 eV moved by a mean of 7% (37% at worst). Higher ones are usually too high: 11 moved by a mean of 12% (39% at worst), mostly downwards. The RPA, at r²SCAN's structures, differed from 113 full shells' barriers by a mean of 4%, and VASP's r²SCAN from 14 barriers by 1%. In cells four times as large, 9 barriers at charge +1 moved by a mean of 1.4%, and 3 other saddles weren't found again. Real films have rarer and deeper traps, and other defects, than a few small cells do.", "film_alone": {"atoms_in_a_cell": {"Si": 36, "O": 72}, "density_g_per_cm3": 2.27, "r²SCAN_permittivity_at_Γ_as_a_median_of_three_cells": {"static": 3.81, "optical": 2.13}, "gap_at_Γ_eV": {"r²SCAN": 6.45, "r²SCAN+rVV10": 6.32, "PBEsol": 5.72, "HSE06": 7.55, "DD-PBE0": 10.63}}, "definitions": "A cell's barrier is the highest top on the lowest chain of hops found that takes the guest from its lowest site to a site at least 10 Å away, and counts from the lowest site. The search, in r²SCAN, pulled the guest from the low sites in many directions, ran elastic bands between some of them, converged the saddles that mattered, and relaxed to both sides of each. The other methods were run only at the first site and r²SCAN's one or two highest tops, so they can miss their own highest. It's that atom's own barrier, with no field and no other defect. The charge is the whole cell's, and the barrier has no correction for its images. The film's strain energy is that of its atoms as they stand, with the guest taken away, over the untouched film. Its lasting change compares the last site with the first, each emptied and relaxed. Two of the film's atoms count as bonded up to 0.33 Å over their covalent radii's sum, unless both are Si, Ge, B or P and they share two or more N, O or C neighbours. A bond is listed as broken or made only if their distance also changes by over 0.5 Å, and a metal's contacts with metals, Si or Ge aren't listed.", "this_charge's_mean_energy_over_the_stablest_at_mid-gap_eV": {"r²SCAN": 0.11, "HSE06": 0.48}, "mean_barrier_eV": {"r²SCAN": 1.22, "r²SCAN+rVV10": 1.23, "PBEsol": 1.46, "HSE06": 1.12, "DD-PBE0": 1.0}, "methods_spread_percent_of_r²SCAN's": 38, "methods_agree_on_the_cells'_order": true, "rates": {"about": "log₁₀ of the rate a second of such a move, from each method's mean barrier, with an assumed prefactor of 10¹³ a second, no field, and the film and the charge unchanged. An error of 0.2 eV is 1.5 powers of ten at 400 °C.", "100 °C": {"r²SCAN": -3.5, "r²SCAN+rVV10": -3.6, "PBEsol": -6.7, "HSE06": -2.1, "DD-PBE0": -0.5, "r²SCAN's_slowest_and_fastest_cells": [-7.5, 0.6]}, "400 °C": {"r²SCAN": 3.9, "r²SCAN+rVV10": 3.8, "PBEsol": 2.1, "HSE06": 4.6, "DD-PBE0": 5.5, "r²SCAN's_slowest_and_fastest_cells": [1.6, 6.1]}}, "by_cell": {"cell 1": {"search": "12 paths that a learned potential proposed, 232 pulls and 6 bands met 138 sites and 55 converged saddles, in 8,113 force calls, of which the last 3,616 gained little or nothing.", "barrier_eV": {"r²SCAN": 0.92, "r²SCAN+rVV10": 0.92, "PBEsol": 1.21, "HSE06": 0.89, "DD-PBE0": 0.76}, "r²SCAN": {"lowest_site": {"film's_bonds_changed": "none", "neighbours_Å": "O 2.07, O 2.23, Si 2.30", "guest's_Bader_charge_e": 0.07, "cell's_moment_μB": 1.0, "guest's_Hirshfeld_moment_μB": 0.99, "highest_filled_level": {"over_the_film's_valence_edge_eV": 3.13, "share_on_the_guest": 0.87}, "lowest_empty_level": {"over_the_film's_valence_edge_eV": 4.33, "share_on_the_guest": 0.89}, "film's_strain_energy_eV": 1.74, "atoms_within_3.6_Å_of_the_guest_xyz": "O 0.33 2.03 -0.23; O -0.37 -2.10 0.65; Si -0.53 1.79 1.34; O -0.80 0.83 2.68; Si 0.92 -2.97 0.07; O 2.30 -2.27 0.52; O -2.00 2.44 0.97; O 0.71 -2.96 -1.51; Si -1.32 -2.56 1.94; Si 0.52 3.18 -1.36"}, "highest_top": {"distance_from_the_lowest_site_Å": 2.2, "film's_bonds_changed_since_then": "none", "neighbours_Å": "O 2.24, Si 2.29, O 2.30", "guest's_Bader_charge_e": 0.04, "cell's_moment_μB": 1.0, "guest's_Hirshfeld_moment_μB": 0.98, "highest_filled_level": {"over_the_film's_valence_edge_eV": 3.93, "share_on_the_guest": 0.91}, "lowest_empty_level": {"over_the_film's_valence_edge_eV": 5.13, "share_on_the_guest": 0.88}, "film's_strain_energy_eV": 0.71, "atoms_within_3.6_Å_of_the_guest_xyz": "O -1.37 1.03 1.45; Si -0.97 2.07 0.13; O -0.31 1.78 -1.42; O -0.09 3.28 0.73; Si 0.80 2.21 -2.52; O 2.22 1.46 -2.26"}, "hops": [{"top_eV": 0.92, "neighbours_at_the_top_Å": "O 2.24, Si 2.29, O 2.30", "next_site_eV": 0.56, "neighbours_there_Å": "O 2.14, Si 2.38", "guest_moves_Å": 3.5, "film's_largest_move_Å": 0.6, "lesser_sites_passed": 2}, {"top_eV": 0.89, "neighbours_at_the_top_Å": "O 2.33, O 2.35", "next_site_eV": 0.44, "neighbours_there_Å": "O 2.29, O 2.36, O 2.38, Si 2.45", "guest_moves_Å": 2.9, "film's_largest_move_Å": 0.6, "lesser_sites_passed": 2}, {"top_eV": 0.83, "neighbours_at_the_top_Å": "O 2.17, Si 2.39", "next_site_eV": 0.53, "neighbours_there_Å": "O 2.08, O 2.21, Si 2.28", "guest_moves_Å": 2.5, "film's_largest_move_Å": 0.6, "lesser_sites_passed": 1}, {"top_eV": 0.85, "neighbours_at_the_top_Å": "O 2.23, O 2.32", "next_site_eV": 0.19, "neighbours_there_Å": "O 2.12, O 2.31, Si 2.35, O 2.68", "guest_moves_Å": 3.2, "film's_largest_move_Å": 0.6, "lesser_sites_passed": 2}, {"top_eV": 0.79, "neighbours_at_the_top_Å": "O 2.20, O 2.28, O 2.60, Si 3.08", "next_site_eV": 0.25, "neighbours_there_Å": "O 2.06, O 2.17, Si 2.24", "guest_moves_Å": 3.0, "film's_largest_move_Å": 0.6, "lesser_sites_passed": 1}, {"top_eV": 0.85, "neighbours_at_the_top_Å": "O 2.29, O 2.43", "next_site_eV": 0.55, "neighbours_there_Å": "O 2.19, Si 2.43", "guest_moves_Å": 6.0, "film's_largest_move_Å": 0.5, "lesser_sites_passed": 3}], "film's_bonds_changed_at_the_end": "none", "lasting_change_in_the_film_eV": 0.0}}, "cell 2": {"search": "373 pulls and 12 bands met 138 sites and 59 converged saddles, in 10,604 force calls, of which the last 3,656 gained little or nothing.", "barrier_eV": {"r²SCAN": 1.52, "r²SCAN+rVV10": 1.54, "PBEsol": 1.7, "HSE06": 1.35, "DD-PBE0": 1.24}, "r²SCAN": {"lowest_site": {"film's_bonds_changed": {"broken": {"Si–O": 1}}, "neighbours_Å": "O 1.92, O 2.07, Si 2.20", "guest's_Bader_charge_e": -0.03, "cell's_moment_μB": 1.0, "guest's_Hirshfeld_moment_μB": 0.87, "highest_filled_level": {"over_the_film's_valence_edge_eV": 2.74, "share_on_the_guest": 0.8}, "lowest_empty_level": {"over_the_film's_valence_edge_eV": 4.22, "share_on_the_guest": 0.79}, "film's_strain_energy_eV": 4.63, "atoms_within_3.6_Å_of_the_guest_xyz": "O -1.16 -1.38 -0.66; O 1.53 1.36 0.29; Si 1.44 -1.59 0.46; O -0.26 2.89 -0.87; O 2.90 -0.85 0.67; Si 1.31 2.80 -0.46; Si 2.90 0.73 1.01; O 1.54 -2.65 -0.74; Si -2.18 -1.47 -1.87; O 1.17 -2.55 1.75; O -1.53 2.82 1.38; O -1.28 -2.23 2.49"}, "highest_top": {"distance_from_the_lowest_site_Å": 10.2, "film's_bonds_changed_since_then": {"made": {"Si–O": 1}}, "neighbours_Å": "O 2.30, Si 2.47, O 2.50, Si 2.74", "guest's_Bader_charge_e": 0.11, "cell's_moment_μB": 1.0, "guest's_Hirshfeld_moment_μB": 1.03, "highest_filled_level": {"over_the_film's_valence_edge_eV": 3.54, "share_on_the_guest": 0.86}, "lowest_empty_level": {"over_the_film's_valence_edge_eV": 4.92, "share_on_the_guest": 0.85}, "film's_strain_energy_eV": 1.11, "atoms_within_3.6_Å_of_the_guest_xyz": "O 0.56 -2.21 -0.27; Si -1.02 -0.21 2.24; O 0.97 2.28 0.39; Si 1.08 1.65 1.90; O -2.36 -0.58 1.39; O -0.43 1.35 2.42; O 0.03 -1.45 2.46; O 2.00 0.29 2.02; O 0.32 -0.90 -2.71; Si 0.20 -2.29 -1.88; Si 1.61 -1.19 2.64; O 2.77 -0.51 -2.22"}, "hops": [{"top_eV": 1.47, "neighbours_at_the_top_Å": "O 2.18, O 2.21, Si 2.44, O 2.64", "next_site_eV": 1.11, "neighbours_there_Å": "O 2.08, O 2.22, Si 2.43, O 2.62", "guest_moves_Å": 3.0, "film's_largest_move_Å": 1.1, "lesser_sites_passed": 2}, {"top_eV": 1.49, "neighbours_at_the_top_Å": "Si 2.31, O 2.33, O 2.44, O 2.66", "next_site_eV": 0.56, "neighbours_there_Å": "O 1.96, Si 2.18, O 2.20", "guest_moves_Å": 2.7, "film's_largest_move_Å": 1.2, "lesser_sites_passed": 3}, {"top_eV": 1.5, "top_is": "a site with next to no barrier beside it", "neighbours_at_the_top_Å": "O 2.29, Si 2.37, O 2.54", "next_site_eV": 1.11, "neighbours_there_Å": "O 2.18, O 2.30, Si 2.44", "guest_moves_Å": 3.7, "film's_largest_move_Å": 1.3, "lesser_sites_passed": 2}, {"top_eV": 1.45, "neighbours_at_the_top_Å": "O 2.14, Si 2.38", "next_site_eV": 0.91, "neighbours_there_Å": "O 2.06, O 2.26, Si 2.30", "guest_moves_Å": 2.5, "film's_largest_move_Å": 0.6}, {"top_eV": 1.46, "neighbours_at_the_top_Å": "Si 2.27, O 2.33, O 2.35, O 2.53, O 2.57", "next_site_eV": 1.3, "neighbours_there_Å": "O 2.17, Si 2.34, O 2.36", "guest_moves_Å": 1.8, "film's_largest_move_Å": 0.4}, {"top_eV": 1.52, "neighbours_at_the_top_Å": "O 2.30, Si 2.47, O 2.50, Si 2.74", "next_site_eV": 1.36, "neighbours_there_Å": "O 2.21, O 2.40, Si 2.45", "guest_moves_Å": 1.9, "film's_largest_move_Å": 0.4}], "film's_bonds_changed_at_the_end": {"made": {"Si–O": 1}}, "lasting_change_in_the_film_eV": 0.0}}}, "run_times": ["further relaxations at one charge, in r²SCAN at the searches' cutoff, in our DFT code, 2 runs (109 atoms): 124 to 137 s each on one H100.", "a stretch of the search for hops, in r²SCAN at the searches' cutoff, in our DFT code, 3 runs (109 atoms): 956 to 3,211 s each on one H100.", "searches for saddles and their ends with a learned potential, and not DFT, 2 runs (109 atoms): 379 to 391 s each on one shared H100.", "saddles from proposed paths, in r²SCAN at the searches' cutoff, in our DFT code (109 atoms): 332 s on one H100.", "single points in r²SCAN, with the search for lower states, in our DFT code, 6 runs (108 to 109 atoms): 251 to 696 s each on 8 vCPUs (AMD EPYC 9755).", "single points in r²SCAN, then r²SCAN+rVV10, then PBEsol, with the search for lower states, in our DFT code, 6 runs (109 atoms): 177 to 268 s each on 8 vCPUs (AMD EPYC 9755).", "single points in HSE06, then DD-PBE0, with the search for lower states, in our DFT code, 6 runs (109 atoms): 34 to 42 s each on one H100.", "relaxations of the film with the guest taken out, in r²SCAN at the searches' cutoff, in our DFT code, 2 runs (108 atoms): 124 s each on 4 vCPUs (AMD EPYC 9755)."]}